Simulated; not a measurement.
{"formula": "GaCrIrO6", "space_group": "P4_2nm", "property": "Mössbauer parameters", "of": {"nucleus": "193Ir"}, "method": {"name": "r²SCAN", "program": "dft", "known_error": "These runs use the DFT code's usual PAW data, as the ground state did."}, "notes": ["The hyperfine field rests on the calculated magnetic order, leaves out its orbital and dipolar parts, which can be as large, and isn't given as a value. It has hardly been tested at this nucleus, and may be several times off.", "Spin–orbit coupling is left out, which can move the gradients at and beside Ir. In our tests it moved some heavy elements' by next to nothing, and Bi's in Bi₂Se₃ by over half.", "The gradients are those of the magnetic state, whose order, uneven filling of the orbitals or slight distortion can give a site a gradient or an asymmetry that the structure's symmetry forbids.", "The gradient at Ir depends on how its open d shell is filled, which spin–orbit coupling, left out here, can change. In our tests on four salts of Fe with nearly degenerate d orbitals, the splittings were mostly 1.6 to 3 times too large.", "The remaining notes are on the crystal's structure and ground state.", "The magnetic orders were compared without spin–orbit coupling, which is strong on Ir, and can change which is lowest.", "r²SCAN+U can choose the wrong magnetic order, or give one to a crystal that really has none."], "caution": "The crystal's structure or ground state is in some doubt; see the notes after the results.", "structure": {"cell": {"a": 4.478, "c": 9.069}, "sites": [["Ga", "2a", 0, 0, 0], ["Cr", "2a", 0, 0, 0.3327], ["Ir", "2a", 0, 0, 0.6674], ["O", "4c", 0.1926, 0.1926, 0.4986], ["O", "4c", 0.1966, 0.1966, 0.8323], ["O", "4c", 0.199, 0.199, 0.1683]], "relaxed_in": "r²SCAN+U (U = 1 eV on Cr)", "starting_structure": "a calculated one from the Alexandria database"}, "values": {"sites": {"Ir": {"isomer_shift_mm_per_s": 0.18, "quadrupole_splitting_mm_per_s": -5.25, "Vzz_1e21_V_per_m2": -31.1, "asymmetry": 0.77, "Vzz_axis": "along c", "contact_hyperfine_field_T": null}}}, "ground_state": {"method": "r²SCAN+U", "program": "dft", "energy_above_hull_meV_per_atom": 20, "magnetic_order": "antiferromagnetic"}, "notes_on_the_results": {"notes": ["The parameters are for atoms at rest. Velocities are for the γ ray of 73 keV. They are calculated without the U, on the structure and in the magnetic order that r²SCAN+U gave. The splitting has the sign of eQVzz, for the ground level's tabulated quadrupole moment Q of +751 mb (Stone, IAEA, INDC(NDS)-0833, 2021).", "At Ir the calculation gives a contact hyperfine field of size 38.1 T.", "By Löwdin's projections in the DFT code, Ir's d orbitals hold 6.75 electrons, and dxy + dx²−y² − (dxz + dyz)/2 − dz² is −0.23, with z along the axis of Vzz. These counts move charge from anions to cations, so they compare only between sites with like neighbours, and to about 0.03 electron. A positive imbalance makes Vzz more positive, but uneven p orbitals, which aren't counted, often outweigh it.", "The isomer shift is against Ir metal, from the density at the nucleus by a straight line that is fitted to the measured shifts of 7 sites. So few sites make the known error itself unsure, and five of them are complex ions, which we calculated in salts of our own choice.", "The remaining notes are on the crystal's structure and ground state.", "The electrons with a U may settle in several states, and this is the lowest that a search found in this cell.", "The crystal has moments on Ir, which has no U, and in our tests on such compounds so narrow a gap in r²SCAN+U was typically a seventh of HSE06's.", "We don't give the band gap with spin–orbit coupling, which is in doubt."]}, "run_times": {"this_property": ["r²SCAN single point with electric field gradients (36 atoms, 100 k-points, spin-polarised): 5.0 min on 4 vCPUs (Intel Xeon).", "r²SCAN single point (36 atoms, 32 k-points, spin-polarised): 88 s on 4 vCPUs (AMD EPYC).", "r²SCAN single point, 2 runs (36 atoms, 100 k-points, spin-polarised): 60 to 67 s each on 16 vCPUs (AMD EPYC).", "Together these used 60 vCPU-minutes."]}}